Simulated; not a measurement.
{"material": "amorphous Ga₉₅Zn₅ oxide", "family": "amorphous oxide semiconductors", "design": {"base": "Ga", "second": "Zn", "second_percent": 5, "third": null, "third_percent": 0, "fourth": null, "fourth_percent": 0}, "nominal_atomic_percent": {"Ga": 38.38, "O": 59.6, "Zn": 2.02}, "method": "One cell of this glass, which learned potentials quenched from the melt and DFT then relaxed. One cell's values scatter about the glass's. Springs kept the hot anions from pairing. So fast a quench leaves more disorder than a real glass has, and the composition may really crystallise or unmix. VASP then calculated the cells in r²SCAN+rVV10 at one k-point, without spin. A cell counts as relaxed if no force is over 0.15 eV/Å. A learned potential proposes how the ions follow a strain or a field, and directions in which it slides are pinned. That can leave one cell's modulus a fifth too high. The moduli are Voigt's averages, an upper bound. Neighbours are counted within 1.32 times the cation's usual distance to its three nearest anions, and their means are over the cations. The mean bond length averages each kind of bond's median. The formation energy is from the elements' crystals and molecules, whose runs had their own cutoff and k-meshes, with no correction. The electrons' responses are plain r²SCAN's. The spectrum is of independent electrons on a finer mesh, with the empty bands raised by HSE06's shift. Tauc's line is fitted where α is 30,000 to 200,000 per cm, and no gap is given where it ends well below the cells' lowest transitions. The index is at 633 nm, from ε∞ in a finite field, with that spectrum's dispersion.", "check_against_measurements": {"summary": "Against measurements on dense films and bulk glasses of oxides and oxynitrides, this method's mean error, and its root-mean-square error in a change, were: density 1% low and 5% (45 cases); Young's modulus 18% low and 21% (29 cases); index 1% high and 3% (34 cases); dielectric constant κ 3% low and 37% (76 cases); Tauc gap 13% low and 23% (31 cases, and 1 with no value). Over amorphous materials of all sorts, they were 1% high and 2% for 50 bond lengths, and 1% high and 13% for 53 coordination numbers. No formation energy or thermal conductivity was compared.", "properties": {"density": {"bar": "met", "least_change_taken_as_resolved": "12%"}, "Young's modulus": {"bar": "missed, with an error in a change of 21% (23% among films), against a bar of 11% and 64% for predicting no change", "least_change_taken_as_resolved": "26%"}, "refractive index": {"bar": "missed, with an error in a change of 4.1% among films, against a bar of 3.5% and 19% for predicting no change", "least_change_taken_as_resolved": "7%"}, "dielectric constant κ": {"bar": "missed, with an error in a change of 37% (45% among films), against a bar of 15% and 90% for predicting no change", "least_change_taken_as_resolved": "57%"}, "mean bond length": {"bar": "missed, with an error in a change of 2.7% among films, against a bar of 2% and 22% for predicting no change", "least_change_taken_as_resolved": "4%"}, "mean coordination number": {"bar": "missed, with an error in a change of 13% (15% among films), against a bar of 10% and 69% for predicting no change", "least_change_taken_as_resolved": "17%"}}}, "atoms_in_the_cell": {"Ga": 38, "O": 59, "Zn": 2}, "density_g_per_cm3": 5.444, "youngs_modulus_gpa": 124.815, "mean_coordination": 4.725, "mean_bond_length_angstrom": 1.906, "formation_energy_ev_per_atom": -1.988, "bulk_modulus_gpa": 114.644, "shear_modulus_gpa": 47.331, "failures": [], "structure_from_the_learned_potential": {"cubic_cell_side_angstrom": 10.456, "positions_angstrom": {"Ga": [[8.785, 6.131, 8.505], [3.74, 6.877, 9.213], [4.451, 4.11, 8.54], [5.663, 6.221, 3.266], [4.735, 3.531, 1.445], [6.971, 1.864, 3.813], [6.64, 5.634, 0.161], [0.569, 8.82, 2.339], [1.088, 4.354, 7.529], [2.58, 0.861, 1.663], [2.138, 3.565, 3.505], [7.627, 8.457, 1.947], [0.67, 6.628, 4.477], [3.49, 5.561, 5.96], [9.466, 9.393, 5.774], [0.844, 6.73, 10.147], [1.216, 7.633, 7.313], [9.38, 4.04, 3.616], [9.531, 9.173, 9.029], [1.118, 1.548, 9.426], [6.85, 4.133, 5.754], [10.029, 1.545, 1.955], [1.789, 0.517, 6.641], [4.112, 0.5, 4.03], [2.092, 3.918, 0.151], [4.482, 1.164, 9.153], [3.407, 8.092, 3.838], [9.348, 4.213, 0.599], [8.234, 6.497, 5.195], [4.48, 9.115, 1.147], [6.422, 9.096, 4.799], [9.497, 2.124, 6.209], [4.187, 2.626, 5.981], [6.61, 8.511, 9.68], [6.751, 1.083, 1.159], [6.112, 6.533, 7.205], [4.058, 9.103, 6.936], [2.589, 6.181, 1.849]], "O": [[0.566, 3.081, 6.353], [1.63, 2.113, 0.677], [3.319, 1.025, 5.653], [4.015, 3.161, 10.168], [4.477, 9.104, 5.086], [0.86, 0.18, 2.097], [2.233, 9.167, 6.69], [5.862, 2.678, 5.161], [7.127, 7.324, 0.614], [2.929, 4.879, 7.704], [1.112, 3.36, 9.066], [7.782, 10.127, 5.676], [2.466, 0.981, 8.316], [9.74, 5.395, 4.762], [0.123, 5.865, 8.038], [1.767, 6.464, 5.988], [5.681, 5.133, 1.673], [3.107, 3.867, 5.123], [8.374, 2.873, 4.799], [0.337, 2.882, 3.146], [5.291, 4.91, 6.647], [4.351, 7.313, 7.408], [6.597, 7.897, 3.334], [1.602, 5.506, 3.315], [6.967, 5.339, 4.308], [7.905, 5.359, 6.819], [5.849, 2.319, 2.222], [4.2, 6.454, 4.469], [0.518, 5.05, 0.532], [10.031, 8.557, 7.334], [5.953, 0.296, 3.918], [3.512, 9.767, 2.687], [1.434, 7.619, 1.25], [6.847, 7.621, 5.883], [1.538, 8.24, 3.868], [2.006, 7.643, 8.957], [10.192, 0.394, 9.251], [8.195, 1.211, 2.456], [4.086, 7.366, 2.162], [9.405, 2.372, 0.373], [3.063, 4.182, 1.947], [5.31, 5.574, 9.269], [9.533, 7.85, 4.775], [4.74, 2.493, 7.742], [8.499, 4.528, 2.143], [8.176, 1.915, 7.455], [3.824, 0.305, 0.329], [4.768, 8.262, 9.966], [7.776, 9.798, 9.05], [9.636, 7.508, 9.788], [9.27, 9.004, 2.058], [3.159, 1.877, 3.115], [0.059, 0.508, 5.873], [7.236, 7.213, 8.485], [8.138, 4.878, 9.79], [5.159, 10.245, 7.883], [6.349, 9.699, 1.174], [2.828, 5.75, 10.44], [6.389, 1.583, 9.896]], "Zn": [[6.987, 0.336, 7.385], [8.395, 1.59, 9.343]]}}, "structure_relaxed_by_dft": {"cubic_cell_side_angstrom": 10.434, "positions_angstrom": {"Ga": [[8.769, 6.128, 8.485], [3.726, 6.849, 9.181], [4.466, 4.087, 8.522], [5.653, 6.201, 3.256], [4.712, 3.504, 1.451], [6.96, 1.851, 3.796], [6.632, 5.609, 0.173], [0.566, 8.805, 2.357], [1.101, 4.359, 7.497], [2.584, 0.864, 1.669], [2.125, 3.566, 3.516], [7.619, 8.439, 1.94], [0.66, 6.615, 4.479], [3.5, 5.571, 5.969], [9.439, 9.373, 5.76], [0.846, 6.728, 10.145], [1.198, 7.613, 7.309], [9.353, 4.039, 3.603], [9.501, 9.151, 9.019], [1.117, 1.55, 9.413], [6.86, 4.094, 5.752], [10.024, 1.538, 1.945], [1.781, 0.53, 6.634], [4.112, 0.503, 4.025], [2.093, 3.916, 0.148], [4.455, 1.147, 9.128], [3.401, 8.08, 3.837], [9.331, 4.196, 0.585], [8.204, 6.486, 5.174], [4.461, 9.089, 1.143], [6.408, 9.076, 4.793], [9.485, 2.119, 6.185], [4.177, 2.626, 5.969], [6.583, 8.516, 9.666], [6.748, 1.076, 1.145], [6.109, 6.499, 7.208], [4.037, 9.072, 6.928], [2.598, 6.162, 1.856]], "O": [[0.593, 3.063, 6.325], [1.61, 2.117, 0.693], [3.305, 1.024, 5.641], [3.992, 3.149, 10.148], [4.466, 9.091, 5.082], [0.874, 0.182, 2.119], [2.21, 9.149, 6.68], [5.843, 2.655, 5.135], [7.111, 7.301, 0.614], [2.937, 4.884, 7.719], [1.103, 3.36, 9.039], [7.759, 10.121, 5.668], [2.485, 0.978, 8.316], [9.714, 5.376, 4.775], [0.131, 5.862, 8.02], [1.76, 6.435, 5.989], [5.663, 5.106, 1.677], [3.096, 3.877, 5.128], [8.355, 2.868, 4.789], [0.333, 2.878, 3.143], [5.289, 4.871, 6.635], [4.325, 7.266, 7.366], [6.606, 7.867, 3.336], [1.582, 5.496, 3.313], [6.951, 5.31, 4.302], [7.886, 5.352, 6.821], [5.846, 2.306, 2.215], [4.195, 6.441, 4.462], [0.52, 5.042, 0.541], [9.98, 8.517, 7.314], [5.949, 0.276, 3.882], [3.498, 9.749, 2.684], [1.446, 7.612, 1.268], [6.823, 7.601, 5.877], [1.535, 8.231, 3.887], [2.0, 7.651, 8.951], [10.181, 0.394, 9.19], [8.191, 1.202, 2.448], [4.097, 7.351, 2.157], [9.378, 2.354, 0.36], [3.053, 4.184, 1.951], [5.32, 5.562, 9.24], [9.498, 7.846, 4.721], [4.749, 2.468, 7.723], [8.469, 4.535, 2.127], [8.141, 1.952, 7.425], [3.817, 0.304, 0.329], [4.741, 8.24, 9.934], [7.76, 9.811, 9.042], [9.608, 7.484, 9.783], [9.261, 9.024, 1.977], [3.182, 1.9, 3.107], [0.053, 0.505, 5.851], [7.23, 7.231, 8.467], [8.121, 4.855, 9.755], [5.152, 10.198, 7.879], [6.333, 9.669, 1.153], [2.828, 5.742, 10.419], [6.361, 1.593, 9.866]], "Zn": [[6.956, 0.364, 7.368], [8.368, 1.592, 9.308]]}}, "run_times": ["melt and quench on the learned potential PET-MAD-S 1.6 (with VASP's single points, to correct its pressure), 6 runs (99 atoms): 1,808 to 3,902 s each on 16 vCPUs (AMD EPYC, Intel Xeon).", "r²SCAN+rVV10 relaxation in VASP, 6 runs (99 atoms): 481 to 2,089 s each on 16 vCPUs (AMD EPYC, Intel Xeon).", "r²SCAN response to a field in VASP, 4 runs (99 atoms): 1,205 to 2,796 s each on 16 vCPUs (AMD EPYC, Intel Xeon).", "r²SCAN+rVV10 force constants in VASP, 4 runs (99 atoms): 1,207 to 1,872 s each on 16 vCPUs (AMD EPYC).", "r²SCAN+rVV10 elastic constants in VASP, 6 runs (99 atoms): 1,527 to 2,841 s each on 16 vCPUs (AMD EPYC, Intel Xeon).", "HSE06 levels in VASP, 4 runs (99 atoms): 329 to 570 s each on 16 vCPUs (AMD EPYC).", "r²SCAN optical spectrum in VASP, 4 runs (99 atoms): 1,132 to 3,343 s each on 16 vCPUs (AMD EPYC, Intel Xeon)."]}